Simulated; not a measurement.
{"formula": "Pd6InSn", "space_group": "P4/mmm", "property": "Mössbauer parameters", "of": {"nucleus": "119Sn"}, "method": {"name": "r²SCAN", "program": "dft", "known_error": "In our tests its isomer shifts missed 27 measured ones by 0.12 mm/s on average, and its splittings were typically a quarter off, and too large for tin(II)."}, "notes": ["The parameters are for atoms at rest. Velocities are for the γ ray of 23.87 keV. The splitting has the sign of eQVzz, for the excited level's tabulated quadrupole moment Q of −132 mb (Stone, IAEA, INDC(NDS)-0833, 2021).", "The isomer shift is against CaSnO₃ or SnO₂, from the density at the nucleus by a straight line that is fitted to the measured shifts of 27 sites. How well it ranks similar crystals hasn't been tested.", "Spin–orbit coupling is left out, which can move the gradients at and beside In and Sn. In our tests it moved some heavy elements' by next to nothing, and Bi's in Bi₂Se₃ by over half."], "values": {"sites": {"Sn": {"isomer_shift_mm_per_s": 1.67, "quadrupole_splitting_mm_per_s": 0.04, "Vzz_1e21_V_per_m2": -0.51, "asymmetry": 0, "Vzz_axis": "along c"}}}, "structure": {"cell": {"a": 4.001, "c": 7.998}, "sites": [["Pd", "1a", 0, 0, 0], ["Pd", "1b", 0, 0, 0.5], ["Pd", "4i", 0, 0.5, 0.2518], ["In", "1c", 0.5, 0.5, 0], ["Sn", "1d", 0.5, 0.5, 0.5]], "relaxed_in": "r²SCAN", "starting_structure": "a calculated one from the Alexandria database"}, "ground_state": {"method": "r²SCAN", "program": "dft", "energy_above_hull_meV_per_atom": 17, "magnetic_order": "none"}, "notes_on_the_results": {"notes": ["By Löwdin's projections, Sn's valence shell holds 1.40 s and 2.45 p electrons, of which the p orbital along the axis of Vzz holds 0.81 electrons, and the two across it 0.82 each on average. These counts move charge from anions to cations, so they compare only between sites with like neighbours, and to about 0.03 electron. In our tests an imbalance of under 0.2 electron followed the gradient poorly. In a few test crystals an s electron was worth about +3.6 mm/s of shift, and a p electron −0.4."]}, "run_times": {"this_property": ["r²SCAN single point with electric field gradients (8 atoms, 3,072 k-points): 17 s on 16 vCPUs (AMD EPYC).", "r²SCAN single point with electric field gradients (8 atoms, 1,440 k-points): 28 s on 4 vCPUs (AMD EPYC).", "r²SCAN single point (8 atoms, 648 k-points): 22 s on 4 vCPUs (AMD EPYC).", "Together these used 7.9 vCPU-minutes."]}}